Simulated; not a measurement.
{"formula": "Sr3Al2Si3", "space_group": "Cmcm", "property": "band gap", "method": {"name": "HSE06, without phonons or spin–orbit coupling", "program": "dft", "known_error": "In our tests HSE06 closed several narrow gaps, of up to 0.3 eV, and an optical one of 0.75 eV. A zero can also be false where the real crystal has a lower symmetry."}, "values": {"band_gap_eV": 0.0}, "structure": {"cell": {"a": 4.391, "b": 11.898, "c": 15.77}, "sites": [["Sr", "4c", 0, 0.03, 0.25], ["Sr", "8f", 0, 0.3379, 0.0997], ["Al", "8f", 0, 0.3741, 0.6178], ["Si", "4c", 0, 0.7458, 0.25], ["Si", "8f", 0, 0.0728, 0.0502]], "relaxed_in": "r²SCAN", "starting_structure": "a calculated one from the Alexandria database"}, "ground_state": {"method": "r²SCAN", "program": "dft", "energy_above_hull_meV_per_atom": 102, "band_gap_eV": 0.0, "magnetic_order": "none"}, "run_times": {"this_property": ["HSE06 single point with band energies (16 atoms, 54 k-points, bands at 13 k-points): 24 s on 32 vCPUs (AMD EPYC)."]}}